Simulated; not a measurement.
{"property": "binding energies and charge levels of a defect pair", "host": "4H-SiC", "formula": "SiC", "space_group": "P6_3mc", "defect": "O on a site of C next to an interstitial F", "symbol": "O_C–F_i", "method": "The defects' values and the gaps are calculated by DFT, and not measured. The main ones are the hybrid HSE06's, with r²SCAN's beside them where those were obtained. The program is the DFT code, a plane-wave PAW code, at 420 eV, with one mean-value k-point in each supercell. In every functional the cell is held at r²SCAN's lattice, and the host's sites and the distances between them are r²SCAN's. At each charge r²SCAN relaxed many starts in the small cell (sites, bonds made or broken, spins and random moves), and the best of those in the main cell. HSE06 then relaxed the best few at the charges that might be stable, with further starts where a carrier might settle on one atom. In the main cell the lowest states' energies add r²SCAN's change from that k-point to a 2×2×2 mesh. Charged cells have Kumagai and Oba's correction (Phys. Rev. B 89, 195205), by our own code, with the static permittivity. Band edges are the perfect crystal's in the same functional, a hybrid's from a coarse mesh plus r²SCAN's change to a fine one, and they aren't shifted to the measured gap. As a check of the size, r²SCAN's lowest structures were relaxed again in the large cell. There is no spin–orbit coupling, dispersion term or vibrational energy. Each run's spin is collinear and fixed. Open shells with no net spin were tried only on dangling bonds in a covalent crystal, or where some moments had turned over by themselves. Holes on separate anions were mostly tried only with parallel spins, so their net spin is undecided.", "known_error": "Against 60 measured levels of pairs, most of them in Si and none a deep one in an oxide, this method's HSE06 missed by 0.09 eV on average and by at most 0.42, so close levels or spins may be in the wrong order, and 14 of the 60 came out metastable or at or beyond a band's edge. Against 18 measured binding energies HSE06 missed by 0.21 eV on average and by at most 0.74, nearly always binding too strongly. Other functionals' values weren't checked against measurements. Levels in wide-gap oxides and nitrides are probably less sure, since they move with the share of exact exchange. The large cell moved about 95% of r²SCAN's levels and bindings by 0.09 eV or less, though it tends to move a layered host's further. Searching 61 defects again, with three times the random moves, found a lower state in HSE06 for 5 of them, by 0.2 to 0.5 eV, and at 7 of 183 stable charges.", "definitions": "The two parts are nearest neighbours of their kinds of site, and an interstitial lies beside its partner or on an atom beside it. A binding energy is the separate parts' energy less the pair's, so it's positive where they attract. At a fixed charge the parts share it in the cheapest way that their counted states allow, which may leave a hole (h⁺) or an electron (e⁻) to the crystal. At a given Fermi level each has its own stable charge, and electrons come and go at that level. A neutral defect is the lowest of its neutral state and its charged ones with their carriers given to the crystal, at the band's edge or self-trapped. Each charge has the lowest sites, shape and spin that were found for it, so a level may join states on unlike sites. Levels are thermodynamic. Stable charges, structures and unlabelled values are HSE06's. A level at or just beyond an edge is of a localised state, and may lie inside the real gap, above all where HSE06's is too narrow. Another functional's values are for the same charges, from its own valence band, and may lie outside its own gap. They're left out where no such state was obtained in it, or its lowest isn't counted. A state isn't counted if a carrier has over 30% of its weight spread on the far half of the atoms, so shallow, hydrogen-like levels are missing, and such a donor or acceptor shows as charged across the gap. Nor is one in which the host breaks down at an extreme charge, by joining its anions with more holes than the parts bring or by further atoms leaving their sites, though most that have a milder charge's shape do count, as do most pairs with v_O at +2. Such states weren't searched in full. A state's energy is its cell's less the perfect cell's, with its electrons exchanged at the valence band's top and no reservoir for its atoms. Its nearest atoms are in Å from its middle. An atom's moment is the spin in its share of the cell, which can be a neighbour's dangling bond's. A small v is a vacancy.", "notes_with_values_in_HSE06_unless_they_name_another_method": [], "band_gap_eV": {"HSE06": 3.14, "r2SCAN": 2.6}, "binding_energies": {"at_fixed_charge": [{"reaction": "O_C(+2) + F_i(-1) → O_C–F_i(+1)", "binding_eV": {"HSE06": 2.99, "r2SCAN": 2.99, "r2SCAN_in_the_large_cell": 3.02}}, {"reaction": "O_C(+1) + F_i(-1) → O_C–F_i(0)", "binding_eV": {"HSE06": 2.24, "r2SCAN": 2.29, "r2SCAN_in_the_large_cell": 2.33}}], "by_fermi_level_in_HSE06": [{"fermi_level": "the valence band's top", "reaction": "O_C(+2) + F_i(+1) + 2 e⁻ → O_C–F_i(+1)", "binding_eV": {"HSE06": 1.12}}, {"fermi_level": "mid-gap", "reaction": "O_C(+2) + F_i(-1) → O_C–F_i(+1)", "binding_eV": {"HSE06": 2.99}}, {"fermi_level": "the conduction band's bottom", "reaction": "O_C(0) + F_i(-1) → O_C–F_i(0) + e⁻", "binding_eV": {"HSE06": 1.44}}], "between_neutral_defects_in_HSE06": {"binding_eV": {"HSE06": 4.58}, "with_their_carriers_in_the_crystal": ["F_i(-1)"]}}, "stable_charges_in_HSE06": [1, 0], "charge_transition_levels": [{"transition": "(+1/0)", "above_valence_band_eV": {"HSE06": 2.87, "r2SCAN": 2.39, "r2SCAN_in_the_large_cell": 2.37}, "below_conduction_band_in_HSE06_eV": 0.27}], "levels_at_or_just_beyond_an_edge_in_HSE06": [{"transition": "(0/-1)", "above_valence_band_eV": {"HSE06": 3.14, "r2SCAN": 2.7, "r2SCAN_in_the_large_cell": 2.71}, "below_conduction_band_in_HSE06_eV": 0.0}], "parts_alone": {"O_C": {"stable_charges_in_HSE06": [2, 1, 0], "charge_transition_levels": [{"transition": "(+2/+1)", "above_valence_band_eV": {"HSE06": 2.12, "r2SCAN": 1.69, "r2SCAN_in_the_large_cell": 1.68}, "below_conduction_band_in_HSE06_eV": 1.02}, {"transition": "(+1/0)", "above_valence_band_eV": {"HSE06": 2.33, "r2SCAN": 1.97, "r2SCAN_in_the_large_cell": 1.96}, "below_conduction_band_in_HSE06_eV": 0.81}]}, "F_i": {"stable_charges_in_HSE06": [1, -1], "charge_transition_levels": [{"transition": "(+1/-1)", "above_valence_band_eV": {"HSE06": 0.94, "r2SCAN": 0.5, "r2SCAN_in_the_large_cell": 0.51}, "below_conduction_band_in_HSE06_eV": 2.2}]}}, "states": [{"method": "HSE06, with r²SCAN's change to the finer mesh in its energy", "charge": 1, "stable_for_fermi_levels_eV": [0.0, 2.87], "net_spin_μB": 0, "structure": "One F lies between the sites, with 2 Si at 1.74 to 1.76 Å and 1 O at 2.07 Å. One O lies 0.87 Å from a 4-fold site of C, with 2 Si at 1.64 Å and 1 F at 2.07 Å. Those two atoms are 2.07 Å apart.", "energy_eV": {"HSE06": -1123.396}, "of_which_Kumagai_Oba_correction_eV": 0.214, "nearest_atoms": ["F 0.72 -0.41 -0.62", "O -0.72 0.41 0.62", "Si -1.83 -0.78 0.84", "Si -0.24 1.95 0.84", "Si 1.68 -0.97 0.72", "Si -0.03 0.01 -2.15", "C 1.48 0.98 -2.52", "C -0.11 -1.78 -2.52", "C 3.06 0.06 0.09", "C 1.47 -2.67 0.08", "C -1.71 -0.85 2.69", "C -0.12 1.90 2.69", "Si 3.00 0.06 -1.82", "C -1.71 2.79 0.10", "Si 1.44 -2.64 -1.83", "C -3.29 0.08 0.10"], "next_state_found": {"method": "HSE06, with r²SCAN's change to the finer mesh in its energy", "higher_by_eV": {"HSE06": 0.18}, "net_spin_μB": 0, "structure": "One O lies 0.78 Å from a 4-fold site of C, with 2 Si at 1.65 Å and 1 F at 2.06 Å. One F lies between the sites, with 2 Si at 1.72 to 1.75 Å and 1 O at 2.06 Å. Those two atoms are 2.06 Å apart."}}, {"method": "HSE06, with r²SCAN's change to the finer mesh in its energy", "charge": 0, "stable_for_fermi_levels_eV": [2.87, 3.14], "net_spin_μB": 1, "structure": "One F lies between the sites, with 2 Si at 1.67 to 1.98 Å and 1 O at 2.08 Å. One O lies 0.88 Å from a 4-fold site of C, with 2 Si at 1.63 Å and 1 F at 2.08 Å. Those two atoms are 2.08 Å apart. Its largest moments, in μB, are 0.30 on Si.", "energy_eV": {"HSE06": -1120.529}, "of_which_Kumagai_Oba_correction_eV": 0, "nearest_atoms": ["F 0.71 -0.40 -0.65", "O -0.71 0.40 0.65", "Si -1.79 -0.79 0.86", "Si -0.21 1.94 0.86", "Si 0.00 0.00 -2.10", "Si 1.83 -1.06 0.84", "C 1.50 0.98 -2.52", "C -0.10 -1.79 -2.52", "C 1.46 -2.69 0.09", "C 3.07 0.07 0.09", "C -1.69 -0.86 2.71", "Si 3.01 0.06 -1.80", "C -0.10 1.88 2.71", "C -1.68 2.78 0.12", "Si 1.44 -2.64 -1.80", "C -3.26 0.06 0.12"], "next_state_found": {"method": "HSE06, with r²SCAN's change to the finer mesh in its energy", "higher_by_eV": {"HSE06": 0.12}, "net_spin_μB": 1, "structure": "One O lies 0.78 Å from a 4-fold site of C, with 2 Si at 1.63 to 1.64 Å and 1 F at 2.07 Å. One F lies between the sites, with 2 Si at 1.67 to 1.97 Å and 1 O at 2.07 Å. Those two atoms are 2.07 Å apart. Its largest moments, in μB, are 0.29 on Si."}}, {"method": "HSE06, with r²SCAN's change to the finer mesh in its energy", "charge": -1, "stable_for_fermi_levels_eV": null, "net_spin_μB": 0, "structure": "One O lies 0.79 Å from a 4-fold site of C, with 2 Si at 1.62 to 1.63 Å and 1 F at 2.07 Å. One F lies between the sites, with 1 Si at 1.62 Å and 1 O at 2.07 Å. Those two atoms are 2.07 Å apart. Of the host's other atoms, these have drawn together: Si–Si from 3.08 to 2.49 Å, Si–Si from 3.08 to 2.51 Å and Si–Si from 3.08 to 2.51 Å.", "energy_eV": {"HSE06": -1117.387}, "of_which_Kumagai_Oba_correction_eV": 0.083}, {"method": "HSE06, with r²SCAN's change to the finer mesh in its energy", "charge": -2, "stable_for_fermi_levels_eV": null, "net_spin_μB": 1, "structure": "One O lies 0.86 Å from a 4-fold site of C, with 2 Si at 1.61 to 1.64 Å and 1 F at 2.09 Å. One F lies between the sites, with 1 Si at 1.65 Å and 1 O at 2.09 Å. Those two atoms are 2.09 Å apart. Of the host's other atoms, these have drawn together: Si–Si from 3.08 to 2.55 Å, Si–Si from 3.08 to 2.49 Å and Si–Si from 3.08 to 2.51 Å. Its largest moments, in μB, are 0.20 on Si.", "energy_eV": {"HSE06": -1113.738}, "of_which_Kumagai_Oba_correction_eV": 0.458}], "search": {"charges_tried": [-3, -2, -1, 0, 1, 2, 3], "r2SCAN_relaxations_in_the_small_cell": 447, "r2SCAN_relaxations_in_the_main_cell": 38, "HSE06_relaxations": 16}, "host_crystal": {"lattice": "relaxed in r²SCAN", "primitive_cell_Å": ["3.0775 0.0000 0.0000", "-1.5388 2.6652 0.0000", "0.0000 0.0000 10.0765"], "atoms_Å": ["Si 0.0000 0.0000 10.0762", "Si 0.0000 0.0000 5.0380", "Si 0.0000 1.7768 2.5194", "Si 1.5388 0.8884 7.5577", "C 0.0000 0.0000 1.8885", "C 0.0000 0.0000 6.9268", "C 0.0000 1.7768 4.4143", "C 1.5388 0.8884 9.4526"], "static_permittivity_in_r2SCAN_xx_yy_zz": [9.7, 9.7, 10.4], "supercells": {"small": {"atoms": 96, "nearest_image_Å": 10.7}, "main": {"atoms": 160, "nearest_image_Å": 12.3, "matrix": [[0, 4, 0], [2, -1, -1], [-5, -2, 0]], "k_point": [0.188, 0.145, 0.25]}, "large": {"atoms": 320, "nearest_image_Å": 15.9}}}, "run_times": ["search of many r²SCAN relaxations, four at a time, in the small cell, 11 runs (96 to 97 atoms): 659 to 1,445 s each on 16 vCPUs (AMD EPYC).", "r²SCAN relaxation, in the main cell, 39 runs: 28 to 183 s each on 8 vCPUs (AMD EPYC).", "HSE06 band edges, in the primitive cell (8 atoms): 8 s on 32 vCPUs (AMD EPYC).", "r²SCAN band edges, in the primitive cell, 2 runs (8 atoms): 6 to 10 s each on 32 vCPUs (AMD EPYC).", "HSE06 relaxation, in the main cell, 17 runs: 5 to 11 s each on one H100.", "r²SCAN single point, in the main cell on 2×2×2 k-points, 26 runs: 29 to 90 s each on 16 vCPUs (AMD EPYC).", "r²SCAN single point, in the main cell, 10 runs: 20 to 48 s each on 8 vCPUs (AMD EPYC).", "r²SCAN relaxation, in the large cell: 31 s on 32 vCPUs (AMD EPYC).", "r²SCAN relaxation, in the large cell, 3 runs: 5 to 8 s each on one H100."]}